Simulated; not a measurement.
{"formula": "ZrAs", "space_group": "R3m", "property": "relaxed structure and formation energy", "method": {"name": "r²SCAN", "program": "dft", "known_error": "On compounds other than oxides and halides in our tests, it missed measured formation enthalpies by 0.06 eV per atom and volumes by 1.6% on average. Its competing phases and elements may have used any of our builds. Put on one zero, their energies agreed within 0.13 meV per atom in nine of ten, but about one magnetic run in fifty ended in another state."}, "notes": ["A learned potential took the relaxation's first steps, and DFT finished it. No distortion of lower symmetry was looked for, except any that an order of spins or orbitals brings, so the crystal may be unstable against one.", "The hull is built from a list of measured and predicted phases of these elements, in the same method. Most of those were relaxed by a learned potential and then loosely by DFT, which in a few left the potential's cell as it was.", "In our tests the cohesive energies of 22 transition metals missed by 0.4 eV per atom on average, and a compound carries its elements' errors in proportion.", "The states at the Fermi level are averaged over about 0.1 eV.", "A label such as Zr1 counts that element's sites, in the structure's order.", "The formation energy is relative to ω-Zr (lower in r²SCAN than its usual form) and black As (not its usual form)."], "caution": "Some of these results are doubtful; see the notes after them.", "structure": {"cell": {"a": 3.784, "c": 19.82}, "sites": [["Zr", "3a", 0, 0, 0], ["Zr", "3a", 0, 0, 0.1767], ["As", "3a", 0, 0, 0.4205], ["As", "3a", 0, 0, 0.5892]], "relaxed_in": "r²SCAN", "before_relaxation": {"source": "a calculated one from the Alexandria database", "space_group": "R3m", "cell": {"a": 3.789, "c": 19.968}, "sites": [["Zr", "3a", 0, 0, 0], ["Zr", "3a", 0, 0, 0.1766], ["As", "3a", 0, 0, 0.4206], ["As", "3a", 0, 0, 0.5889]]}}, "values": {"formation_energy_eV_per_atom": -1.288, "energy_above_hull_meV_per_atom": 43, "cohesive_energy_eV_per_atom": 5.57, "band_gap_eV": 0.0, "states_at_fermi_level_per_eV_per_atom": 0.24, "unenhanced_sommerfeld_coefficient_mJ_per_K2_per_mol_of_atoms": 0.55, "density_g_per_cm3": 6.74, "volume_Å3_per_atom": 20.48, "magnetic_order": "none", "dimensions_of_bonding": 3, "is_polar": true, "nearest_neighbours_Å": {"Zr–As": 2.67}, "neighbours": {"Zr1": "6 As (3 at 2.67 and 3 at 2.78 Å) and 10 Zr (1 at 3.50, 6 at 3.78 and 3 at 3.80 Å) [ZrAs₆ octahedron, angles 86 to 92°]", "Zr2": "6 As (3 at 2.69 and 3 at 2.81 Å) and 10 Zr (1 at 3.50, 6 at 3.78 and 3 at 3.80 Å) [ZrAs₆ trigonal prism]", "As1": "6 Zr (3 at 2.78 and 3 at 2.81 Å)", "As2": "6 Zr (3 at 2.67 and 3 at 2.69 Å)"}, "lowest_mixture_of_other_formulas": [{"formula": "Zr4As3", "space_group": "I-43d", "share_of_atoms": 0.7, "formation_energy_eV_per_atom": -1.176, "structure_is_by_analogy": true}, {"formula": "ZrAs2", "space_group": "Pnma", "share_of_atoms": 0.3, "formation_energy_eV_per_atom": -0.959, "structure_is_from": "the Materials Project"}], "energy_above_that_mixture_meV_per_atom": -177}, "measured": ["Measured on ZrAs (P63/mmc): band gap 0 eV (metallic, no gap).", "Measured on ZrAs (P63/mmc): volume 20.16 Å³/atom (diffraction)."], "notes_on_the_results": {"notes": ["Through its 6 As, each Zr shares a face with 1 Zr, edges with 9 Zr, and corners with 9 Zr (Zr–As–Zr 134 to 179°).", "The crystal lies 43 meV per atom above another structure of this formula, a measured one (COD 9008970) in space group P6_3/mmc. That structure has a formation energy of −1.332 eV per atom and 20.5 Å³ per atom, and is listed with 8 atoms in its primitive cell. On its own mesh of k-points, that structure's gap is zero in r²SCAN.", "No lower state came from starting with parallel spins.", "It has no gap, as the valence and conduction bands overlap, by at least 0.28 eV."]}, "run_times": {"relaxation_and_ground_state": ["The learned potential PET-MAD, first guess at the structure, which DFT may not use (4 atoms): 11 s on 4 vCPUs (AMD EPYC).", "r²SCAN single point, 4 runs (4 atoms): from 8 s (400 k-points, light settings) to 25 s (400 k-points, spin-polarised, light settings) on 4 vCPUs (Intel Xeon), summing to 62 s.", "r²SCAN relaxation (4 atoms, 500 k-points, 4 steps): 17 s on 4 vCPUs (Intel Xeon).", "r²SCAN relaxation (4 atoms, 2,916 k-points, 3 steps): 16 s on 16 vCPUs (Intel Xeon).", "r²SCAN single point with band energies, 2 runs (4 atoms, 578 k-points): 9 s (bands at 300 k-points) and 10 s (bands at 23 k-points) on 4 vCPUs.", "r²SCAN single point with band energies (4 atoms, 578 k-points, bands at 1,032 k-points): 17 s on 16 vCPUs (AMD EPYC).", "Together these used 16 vCPU-minutes."]}}